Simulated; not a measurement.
{"formula": "SrFeO2", "space_group": "P4/mmm", "property": "dielectric response", "method": {"name": "r²SCAN+U (U = 2.5 eV on Fe) finite displacements for the vibrations and the Born charges, by forces and Berry phases, and HSE06 perturbation theory for the electronic permittivity, at 0 K, in its magnetic order", "program": "dft", "known_error": "In our tests of this method on magnetic insulators in which HSE06 gave a value, most of them with a U, the electronic permittivity was typically 5% from the measured one (12 crystals, whose mean errors reached 10%), and the static one typically 7% (15, many measured at room temperature, whose mean errors reached 21%)."}, "notes": ["The indices and the reflectance, at normal incidence, hold well below the gap and above the vibrations, and the polarisability is by Clausius and Mossotti's relation. A single permittivity is a mean over directions, and the single index and the reflectance follow from the mean electronic permittivity. The principal indices are listed lowest first, and the birefringence is their spread.", "Tensors have x along a and y in the plane of a and b, and a Born tensor is that of the atom at its site's listed position, with a row for each direction of the field.", "The listed frequencies are harmonic, at Γ and transverse, with each degenerate set given once. Stability away from Γ wasn't calculated.", "The remaining notes are on the crystal's structure and ground state.", "In our tests on oxides, the gap in r²SCAN with a U missed measured ones by 0.5 eV on average, and was about as often too wide as too narrow.", "r²SCAN+U can choose the wrong magnetic order, or give one to a crystal that really has none."], "caution": "Some of these results are doubtful; see the notes after them.", "structure": {"cell": {"a": 4.006, "c": 3.456}, "sites": [["Sr", "1a", 0, 0, 0], ["Fe", "1d", 0.5, 0.5, 0.5], ["O", "2e", 0, 0.5, 0.5]], "relaxed_in": "r²SCAN+U (U = 2.5 eV on Fe)", "starting_structure": "a measured one from the Crystallography Open Database"}, "values": {"static_permittivity": 14.5, "electronic_permittivity": 4.76, "ionic_permittivity": 9.77, "refractive_index": 2.18, "principal_refractive_indices": [2.096, 2.096, 2.346], "birefringence": 0.25, "reflectance_below_the_gap": 0.138, "electronic_polarisability_Å3_per_formula_unit": 7.37, "static_permittivity_tensor": [[14.3, 0, 0], [0, 14.3, 0], [0, 0, 15.0]], "electronic_permittivity_tensor": [[4.39, 0, 0], [0, 4.39, 0], [0, 0, 5.5]], "born_charges_e": [{"site": "Sr", "mean": 2.51, "tensor": [[2.3, 0, 0], [0, 2.3, 0], [0, 0, 2.94]]}, {"site": "Fe", "mean": 2.13, "tensor": [[3.03, 0, 0], [0, 3.03, 0], [0, 0, 0.33]]}, {"site": "O", "mean": -2.32, "tensor": [[-3.22, 0, 0], [0, -2.11, 0], [0, 0, -1.63]]}], "infrared_active_frequencies_cm-1": [156, 183, 282, 296, 520], "permittivity_that_each_adds": [2.22, 1.03, 0.94, 4.74, 0.85], "other_optical_frequencies_cm-1": [103], "highest_polar_longitudinal_frequency_cm-1": 646}, "ground_state": {"method": "r²SCAN+U", "program": "dft", "energy_above_hull_meV_per_atom": 26, "magnetic_order": "antiferromagnetic"}, "notes_on_the_results": {"notes": ["Those differ slightly, which adds to the error of any difference between the runs, and can by itself fail a check.", "Perturbation theory here doesn't take r²SCAN with spin, so the electronic permittivity is HSE06's, on the same structure. The field's k-mesh was a little too coarse. So HSE06's response is corrected by half of the change that PBEsol+U shows from that mesh to a converged one, since HSE06's electronic permittivity changed by about that share in our tests. Uncorrected, the mean electronic permittivity is 4.71.", "Of the 9.77 that the ions add to the mean permittivity, 4.74 comes from the vibration at 296 cm⁻¹ (kinetic energy 77% O and 22% Fe), 2.22 from that at 156 cm⁻¹ (50% Sr, 34% Fe and 16% O) and 1.03 from that at 183 cm⁻¹ (49% Sr, 39% Fe and 11% O). The polar vibrations' mean frequency, weighted by what each adds and taken over inverse squares, is 226 cm⁻¹.", "The lowest optical vibration's kinetic energy is 100% O, and the highest one's 93% O.", "Where the gap without exact exchange is narrow or closed, as it is here, HSE06's electronic permittivity can be far off.", "Whether it has a gap depends on its magnetic state, since it is a metal in at least one other that was tried.", "The structure's symmetry forbids piezoelectricity.", "For comparison, the crystal was relaxed again and calculated wholly in PBEsol, with a U of 3.5 eV on Fe. Its volume there is 2.0% smaller. Its gap on the k-mesh is then 0.66 eV. That gives a mean electronic permittivity of 5.67 and a static one of 16.7, with the lowest vibration at 69 cm⁻¹. That relaxation, and any run in PBEsol with phonons or Berry phases, count in this record's times, but not in its values.", "The remaining notes are on the crystal's structure and ground state.", "The lowest calculated mixture of competing phases rests on the fitted energy of Fe, with which that metal's compounds are usually off by 0.1 eV for each of its atoms, and seldom by over 0.3. Alloys and other metal-rich compounds of Fe are left out in r²SCAN+U, and one of them might lower the mixture."]}, "run_times": {"this_property": ["r²SCAN+U finite-difference Γ-point phonons with their ground state (8 atoms, 5×5×5 k-mesh, spin-polarised): 32 s on 16 vCPUs (Intel Xeon).", "r²SCAN+U single point with Berry-phase polarisation, 7 runs (8 atoms, 6×6×6 k-mesh, spin-polarised): 11 to 35 s each on 4 vCPUs (Intel Xeon), summing to 2.9 min.", "HSE06 single point (8 atoms, 75 k-points, spin-polarised): 31 s on 16 vCPUs (Intel Xeon).", "HSE06 DFPT permittivity and Born charges with their ground state (8 atoms, 75 k-points, spin-polarised): 7.7 min on 16 vCPUs (Intel Xeon).", "PBEsol+U single point, 6 runs (8 atoms, spin-polarised): from 6 s (5×5×5 k-mesh) to 13 s (8×8×8 k-mesh) on 4 vCPUs (AMD EPYC), summing to 49 s.", "PBEsol+U search for the lowest filling of the orbitals, 3 runs (8 atoms, 3×3×3 k-mesh, spin-polarised, light settings): 2 to 4 s each on 4 vCPUs, summing to 9 s.", "PBEsol+U single point, 3 runs (8 atoms, spin-polarised): from 4 s (75 k-points, light settings) to 5 s (7×7×7 k-mesh) on 4 vCPUs (Intel Xeon), summing to 13 s.", "PBEsol+U single point with band energies, 2 runs (8 atoms, 7×7×7 k-mesh, spin-polarised): 8 s (bands at 15 k-points) and 13 s (bands at 107 k-points) on 4 vCPUs (Intel Xeon).", "PBEsol+U DFPT permittivity and Born charges with their ground state (8 atoms, 75 k-points, spin-polarised): 48 s on 4 vCPUs (Intel Xeon).", "PBEsol+U DFPT permittivity and Born charges with their ground state (8 atoms, 192 k-points, 9×9×9 k-mesh for the density and further k-points of its own for the field's response, spin-polarised): 46 s on 16 vCPUs (Intel Xeon).", "PBEsol+U relaxation (8 atoms, 192 k-points, spin-polarised, 5 steps): 16 s on 4 vCPUs (AMD EPYC).", "PBEsol+U single point with band energies, 2 runs (8 atoms, 7×7×7 k-mesh, spin-polarised): 10 s (bands at 15 k-points) and 19 s (bands at 107 k-points) on 4 vCPUs (AMD EPYC).", "PBEsol+U DFPT Γ-point phonons, permittivity and Born charges with their ground state (8 atoms, 192 k-points, 9×9×9 k-mesh for the density and further k-points of its own for the field's response, spin-polarised): 52 s on 16 vCPUs (Intel Xeon).", "Together these used 3.2 vCPU-hours."]}}